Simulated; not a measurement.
{"series": "Rh(C2H5)(CO)2* → Rh(CO)2* + C2H5*, on the clean faces of conductors", "what_changes": "the face", "about": "These values are gathered from the members' own records, and the series may have further members that aren't given here. A pair of members is compared in the methods that have both. The methods disagree on it if two put it in opposite orders, each by more than any stated margin, and it's otherwise too close to tell if one is within that margin. Signs are counted likewise. A percentage is null where the mean size is within the margin. Agreement between methods doesn't show that they're right.", "quantities": [{"quantity": "the reaction's energy, in eV", "methods_and_checks": ["Plane-wave PAW DFT. rev-vdW-DF2 made the structures and vibrations, from starts that learned potentials proposed, and r²SCAN+rVV10, optB88-vdW and RPBE are single points on those structures. optB88-vdW is close kin to rev-vdW-DF2, so their agreement shows little, and RPBE has no dispersion, so it binds large fragments too weakly. A star marks what is adsorbed. Each fragment is alone in its cell on a clean face, where a film that grows is crowded and rough. Energies are electronic, with no zero-point energy unless they say so. Against 9 binding energies of H, O and small molecules on Ru, Rh and Ir, derived from measurements, the mean absolute error was 0.33 eV (29% of the mean size) in rev-vdW-DF2, 0.49 (43%) in r²SCAN+rVV10, 0.33 (29%) in optB88-vdW and 0.29 (25%) in RPBE. In rev-vdW-DF2, all of them were too strong. RPBE's error is mostly that of NH₃ and two alkanes, which it binds too weakly or not at all. In rev-vdW-DF2, 7 differences between them of over 0.2 eV (0.61 on average) were 25% off, and 100% had the right sign. So rev-vdW-DF2 missed our pass mark (0.2 eV and 25%, with differences under 50% off and 85% right in sign). Trends between faces are barely tested. No measured case had a halogen, a precursor or a large ligand, or was on Mo or a compound. In all 26 whole reactions that were checked against tabulated enthalpies (of metal halides, carbonyls and RuO₄), all four methods put the way from the gaseous precursor to the film too far uphill, by a mean 1.6 to 1.9 eV a molecule (47% to 57% of the mean size). Their spread doesn't show this error, and how it's shared among the steps is unknown."], "members": [{"member": "Rh(111)", "note": "Rh(C2H5)(CO)2* has a ligand that touches its Rh only by another atom than the usual C, which is 2.68 Å away. Rh(CO)2* has a ligand that touches its Rh only by another atom than the usual C, which is 2.59 Å away.", "rev-vdW-DF2": 0.14, "r²SCAN+rVV10": 0.14, "optB88-vdW": 0.11, "RPBE": 0.19}, {"member": "RhAl(110)", "rev-vdW-DF2": -0.21, "r²SCAN+rVV10": -0.21, "optB88-vdW": -0.19, "RPBE": -0.21}], "agreement": {"margin": 0.05, "all methods but RPBE": {"on_each_member's_sign": {"agree": 2, "disagree": 0}, "on_each_pair's_order": {"agree": 1, "disagree": 0}}, "all methods": {"on_each_member's_sign": {"agree": 2, "disagree": 0}, "on_each_pair's_order": {"agree": 1, "disagree": 0}}, "r²SCAN+rVV10 against rev-vdW-DF2": {"on_each_member's_sign": {"agree": 2, "disagree": 0}, "on_each_pair's_order": {"agree": 1, "disagree": 0}, "mean_difference": 0.0, "mean_absolute_difference_as_percent_of_the_mean_size": 0.0, "mean_absolute_difference_in_changes_between_members_as_percent_of_their_mean_size": 0.0}, "optB88-vdW against rev-vdW-DF2": {"on_each_member's_sign": {"agree": 2, "disagree": 0}, "on_each_pair's_order": {"agree": 1, "disagree": 0}, "mean_difference": -0.005, "mean_absolute_difference_as_percent_of_the_mean_size": 14.3, "mean_absolute_difference_in_changes_between_members_as_percent_of_their_mean_size": 14.3}, "RPBE against rev-vdW-DF2": {"on_each_member's_sign": {"agree": 2, "disagree": 0}, "on_each_pair's_order": {"agree": 1, "disagree": 0}, "mean_difference": 0.025, "mean_absolute_difference_as_percent_of_the_mean_size": 14.3, "mean_absolute_difference_in_changes_between_members_as_percent_of_their_mean_size": 14.3}}}, {"quantity": "the barrier, as the rise from the reactants to the highest of them, the top and the products, in eV", "methods_and_checks": ["Plane-wave PAW DFT. rev-vdW-DF2 made the structures and vibrations, from starts that learned potentials proposed, and r²SCAN+rVV10, optB88-vdW and RPBE are single points on those structures. optB88-vdW is close kin to rev-vdW-DF2, so their agreement shows little, and RPBE has no dispersion, so it binds large fragments too weakly. A star marks what is adsorbed. Each fragment is alone in its cell on a clean face, where a film that grows is crowded and rough. Energies are electronic, with no zero-point energy unless they say so. Against 15 barriers of small molecules on Ru, Rh, Ir and NiAl, derived from measurements (three are those of functionals that match molecular beams, one of them RPBE), the mean absolute error was 0.41 eV (46% of the mean size) in rev-vdW-DF2, 0.50 (55%) in r²SCAN+rVV10, 0.35 (39%) in optB88-vdW and 0.16 (18%) in RPBE. On average rev-vdW-DF2 put the 7 from the gas 0.56 eV (77%) too low, the 5 splittings on the surface 0.29 eV (31%) too low and the 3 recombinations 0.28 eV (22%) too high. In rev-vdW-DF2, 29 differences between them of over 0.2 eV (0.87 on average) were 58% off, and 86% had the right sign. So rev-vdW-DF2 missed our pass mark (0.2 eV and 25%, with differences under 50% off and 85% right in sign). RPBE met it. Trends between faces are barely tested. No measured case had a halogen, a precursor or a large ligand, or was on Mo or a silicide. In all 26 whole reactions that were checked against tabulated enthalpies (of metal halides, carbonyls and RuO₄), all four methods put the way from the gaseous precursor to the film too far uphill, by a mean 1.6 to 1.9 eV a molecule (47% to 57% of the mean size). Their spread doesn't show this error, and how it's shared among the steps is unknown."], "members": [{"member": "Rh(111)", "note": "Rh(C2H5)(CO)2* has a ligand that touches its Rh only by another atom than the usual C, which is 2.68 Å away. Rh(CO)2* has a ligand that touches its Rh only by another atom than the usual C, which is 2.59 Å away.", "rev-vdW-DF2": 0.43, "r²SCAN+rVV10": 0.44, "optB88-vdW": 0.45, "RPBE": 0.67}, {"member": "RhAl(110)", "rev-vdW-DF2": 0.66, "r²SCAN+rVV10": 0.69, "optB88-vdW": 0.65, "RPBE": 0.65}], "agreement": {"margin": 0.05, "all methods but RPBE": {"on_each_member's_sign": {"agree": 2, "disagree": 0}, "on_each_pair's_order": {"agree": 1, "disagree": 0}}, "all methods": {"on_each_member's_sign": {"agree": 2, "disagree": 0}, "on_each_pair's_order": {"agree": 0, "disagree": 0, "too_close_to_tell": 1}}, "r²SCAN+rVV10 against rev-vdW-DF2": {"on_each_member's_sign": {"agree": 2, "disagree": 0}, "on_each_pair's_order": {"agree": 1, "disagree": 0}, "mean_difference": 0.02, "mean_absolute_difference_as_percent_of_the_mean_size": 3.7, "mean_absolute_difference_in_changes_between_members_as_percent_of_their_mean_size": 8.7}, "optB88-vdW against rev-vdW-DF2": {"on_each_member's_sign": {"agree": 2, "disagree": 0}, "on_each_pair's_order": {"agree": 1, "disagree": 0}, "mean_difference": 0.005, "mean_absolute_difference_as_percent_of_the_mean_size": 2.8, "mean_absolute_difference_in_changes_between_members_as_percent_of_their_mean_size": 13.0}, "RPBE against rev-vdW-DF2": {"on_each_member's_sign": {"agree": 2, "disagree": 0}, "on_each_pair's_order": {"agree": 0, "disagree": 0, "too_close_to_tell": 1}, "mean_difference": 0.115, "mean_absolute_difference_as_percent_of_the_mean_size": 22.9, "mean_absolute_difference_in_changes_between_members_as_percent_of_their_mean_size": 108.7}}}]}